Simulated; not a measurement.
{"formula": "CrBr2F2", "space_group": "Cmmm", "property": "altermagnetism and spin splitting", "method": {"name": "r²SCAN+U+rVV10 (U = 1 eV on Cr)", "program": "dft", "known_error": "Its classing of a given order agreed with a second analysis for all 137 antiferromagnets in our tests, so it is as sure as the calculated order and structure."}, "notes": ["In the calculated order, spins are opposed in half of the Cr–Cr pairs at 2.93 Å. The real crystal's pattern can be another.", "The remaining notes are on the crystal's structure and ground state.", "A non-collinear magnetic order, of which none was calculated, may be lower.", "In our tests on five chlorides and bromides, the gap in r²SCAN with a U was up to 1.5 eV too narrow. We have tested no fluoride, whose gap may be several eV too narrow.", "r²SCAN+U+rVV10 can choose the wrong magnetic order, or give one to a crystal that really has none."], "caution": "The crystal's structure or ground state is in some doubt; see the notes after the results.", "structure": {"cell": {"a": 7.736, "b": 8.633, "c": 2.926}, "sites": [["Cr", "2a", 0, 0, 0], ["Br", "4i", 0, 0.2892, 0], ["F", "4h", 0.1609, 0, 0.5]], "relaxed_in": "r²SCAN+U+rVV10 (U = 1 eV on Cr)", "starting_structure": "a calculated one, made by putting other elements into a structure from the Materials Project or the Crystallography Open Database and relaxing it with the learned potential PET-OMat"}, "values": {"is_altermagnet": false, "largest_spin_moment_within_a_sphere_μB": 2.42}, "ground_state": {"method": "r²SCAN+U+rVV10", "program": "dft", "energy_above_hull_meV_per_atom": 119, "magnetic_order": "antiferromagnetic"}, "notes_on_the_results": {"notes": ["It isn't an altermagnet, since a translation takes one spin's atoms to the other's, which makes the two spins' bands the same at every k-point. None of the orders that were searched is one.", "The remaining notes are on the crystal's structure and ground state.", "In its magnetic order, a distortion shifts atoms by up to 0.01 Å, which is averaged out in the structure that is given."]}}